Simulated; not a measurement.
{"formula": "ErPdGe", "space_group": "Imm2", "property": "relaxed structure and formation energy", "method": {"name": "r²SCAN", "program": "our DFT code", "known_error": "On compounds of trivalent lanthanides with 4f in the core in our tests, it missed measured volumes by 1.5% and five formation enthalpies by 0.1 eV per atom on average. Its competing phases and elements may have used any of our builds. Put on one zero, their energies agreed within 0.13 meV per atom in nine of ten, but about one magnetic run in fifty ended in another state."}, "notes": ["A learned potential took the relaxation's first steps, and DFT finished it. No distortion of lower symmetry was looked for, except any that an order of spins or orbitals brings, so the crystal may be unstable against one.", "The hull is built from a list of measured and predicted phases of these elements, in the same method. Most of those were relaxed by a learned potential and then loosely by DFT, which in a few left the potential's cell as it was.", "The states at the Fermi level are averaged over about 0.1 eV.", "A label such as Er1 counts that element's sites, in the structure's order.", "Er is calculated as trivalent, with its 4f electrons held in the core, so their moment and levels are left out. Its PAW file is pslibrary's, regenerated with an added f projector that was set by agreement with VASP.", "Holding 4f in the core leaves false steps in formation energy from one lanthanide to the next. The energy above the hull mostly cancels these steps. A frozen 4f shell overstates the lanthanides' contraction."], "values": {"formation_energy_eV_per_atom": -1.058, "energy_above_hull_meV_per_atom": 0, "band_gap_eV": 0.0, "states_at_fermi_level_per_eV_per_atom": 0.35, "unenhanced_sommerfeld_coefficient_mJ_per_K2_per_mol_of_atoms": 0.82, "density_g_per_cm3": 10.14, "volume_Å3_per_atom": 18.91, "magnetic_order_without_4f_moments": "none", "dimensions_of_bonding": 3, "is_polar": true, "nearest_neighbours_Å": {"Pd–Ge": 2.53, "Er–Pd": 2.92, "Er–Ge": 2.95}, "neighbours": {"Er1": "6 Ge (4 at 3.05 and 2 at 3.17 Å), 6 Pd (4 at 3.09 and 2 at 3.10 Å) and 2 Er at 3.51 Å", "Er2": "6 Ge (2 at 2.95 and 4 at 2.98 Å), 6 Pd (2 at 3.18 and 4 at 3.21 Å) and 2 Er at 3.51 Å", "Er3 and Er4": "6 Pd at 2.92 to 3.18 Å, 6 Ge at 3.00 to 3.25 Å and 2 Er at 3.49 to 3.51 Å", "Pd1": "4 Ge (2 at 2.55, 1 at 2.60 and 1 at 2.73 Å) and 6 Er at 2.97 to 3.21 Å", "Pd2": "4 Ge (2 at 2.53, 1 at 2.57 and 1 at 2.90 Å) and 6 Er at 3.01 to 3.18 Å", "Pd3": "3 Ge (2 at 2.53 and 1 at 2.54 Å), 6 Er at 2.92 to 3.18 Å and 1 Pd at 3.01 Å", "Ge1": "3 Pd (2 at 2.53 and 1 at 2.60 Å), 1 Ge at 2.69 Å and 6 Er at 2.98 to 3.17 Å", "Ge2": "4 Pd (2 at 2.53, 1 at 2.57 and 1 at 2.73 Å) and 6 Er at 3.00 to 3.20 Å", "Ge3": "4 Pd (1 at 2.54, 2 at 2.55 and 1 at 2.90 Å) and 6 Er at 2.95 to 3.25 Å"}, "lowest_mixture_of_other_formulas": [{"formula": "Er3Pd2Ge3", "space_group": "Cmcm", "share_of_atoms": 0.667, "formation_energy_eV_per_atom": -1.03, "structure_is_from": "Alexandria"}, {"formula": "ErPd2Ge", "space_group": "Pnma", "share_of_atoms": 0.333, "formation_energy_eV_per_atom": -0.954, "structure_is_from": "the Materials Project"}], "energy_above_that_mixture_meV_per_atom": -53}, "structure": {"cell": {"a": 4.351, "b": 20.725, "c": 7.548}, "sites": [["Er", "2a", 0, 0, 0], ["Er", "2b", 0, 0.5, 0.0815], ["Er", "4d", 0, 0.1671, 0.0736], ["Er", "4d", 0, 0.3333, 0.9989], ["Pd", "4d", 0, 0.1045, 0.7061], ["Pd", "4d", 0, 0.2673, 0.3653], ["Pd", "4d", 0, 0.4274, 0.7105], ["Ge", "4d", 0, 0.0649, 0.3797], ["Ge", "4d", 0, 0.2363, 0.6943], ["Ge", "4d", 0, 0.407, 0.3781]], "relaxed_in": "r²SCAN", "before_relaxation": {"source": "a calculated one from the Materials Project", "space_group": "Imm2", "cell": {"a": 4.387, "b": 20.866, "c": 7.604}, "sites": [["Er", "2a", 0, 0, 0], ["Er", "2b", 0, 0.5, 0.0831], ["Er", "4d", 0, 0.167, 0.0764], ["Er", "4d", 0, 0.3333, 0.9998], ["Pd", "4d", 0, 0.1045, 0.7084], ["Pd", "4d", 0, 0.2668, 0.3685], ["Pd", "4d", 0, 0.4283, 0.7129], ["Ge", "4d", 0, 0.0656, 0.3815], ["Ge", "4d", 0, 0.2356, 0.6979], ["Ge", "4d", 0, 0.4068, 0.3807]]}}, "notes_on_the_results": {"notes": ["The formation energy is relative to hcp Er (taken without spin, though weak 5d moments would lower that metal by about 20 meV per atom in r²SCAN with 4f frozen), fcc Pd (ferromagnetic in r²SCAN, unlike the real metal; the moments lower that metal by about 10 meV per Pd atom) and diamond Ge.", "Another structure of this formula, one built by analogy with a form of CePdGe, in space group Pnma, lies 3 meV per atom below the crystal, which counts as a tie, and has nearly the same volume.", "The relaxed crystal is itself among the listed phases, one from the Materials Project, and the Materials Project or the COD lists a sample in its space group.", "No lower state came from starting with parallel spins."]}, "run_times": {"relaxation_and_ground_state": ["The learned potential PET-OMat, first guess at the structure, which DFT may not use (18 atoms): 11 s on 4 vCPUs (AMD EPYC).", "Our DFT code, r²SCAN single point, 2 runs (18 atoms): 41 s (36 k-points, spin-polarised) and 81 s (135 k-points, light settings) on 4 vCPUs.", "Our DFT code, r²SCAN single point, 3 runs (18 atoms): from 11 s (135 k-points, spin-polarised, light settings) to 34 s (288 k-points) on 16 vCPUs (AMD EPYC), summing to 64 s.", "Our DFT code, r²SCAN relaxation (18 atoms, 135 k-points, 7 steps): 32 s on 16 vCPUs (AMD EPYC).", "Our DFT code, r²SCAN single point with band energies (18 atoms, 200 k-points, bands at 142 k-points): 45 s on 16 vCPUs (AMD EPYC).", "Together these used 46 vCPU-minutes."]}}